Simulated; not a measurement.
{"formula": "Ti2PdPtCu2Ga2", "space_group": "P-4m2", "property": "optical response and colour of a metal", "method": {"name": "r²SCAN", "program": "dft", "known_error": "In our tests on 21 metals, its reflectance near 633 nm missed the measured one by 4 percentage points in the median, but by 19 to 28 in copper, TiN and AuAl₂, and in an earlier test by 38 in VN."}, "notes": ["The spectrum is that of independent particles, without local fields or spin–orbit coupling. The free electrons' damping isn't calculated, but taken as 0.1 eV. The transitions between bands are smeared by 0.1 eV, and their lifetimes, which would smooth peaks and dips, are left out.", "A reflectance is a flat surface's at normal incidence, and the colour is that of its mirror reflection in daylight. They and ε are means over polarisations. The film is free-standing and has that mean ε, and the sunlight is AM1.5G. The sphere is far smaller than the wavelength, and a value for a range is a mean over photon energy. The dip is the lowest clear local minimum from 390 to 750 nm, and its place is only rough.", "r²SCAN puts the filled d bands of Cu too high, so any transitions from them begin too low, in a true metal by some tenths of an eV.", "The lowest plasmon is taken as the first energy at which ε₁ rises through zero with an ε₂ under 2, or under 5 if that zero is sharp. The strongest peak of energy loss can lie far higher. Over 8 eV ε₁ often grazes zero, so the plasmon can be many eV wide, and another zero could have counted. Its energy hasn't been tested against measurement."], "structure": {"cell": {"a": 4.316, "c": 6.112}, "sites": [["Ti", "2g", 0, 0.5, 0.2517], ["Pd", "1a", 0, 0, 0], ["Pt", "1c", 0.5, 0.5, 0.5], ["Cu", "1b", 0.5, 0.5, 0], ["Cu", "1d", 0, 0, 0.5], ["Ga", "2g", 0, 0.5, 0.7546]], "relaxed_in": "r²SCAN", "starting_structure": "a calculated one from the Open Quantum Materials Database"}, "values": {"unscreened_plasma_energy_of_free_electrons_eV": 2.62, "least_unscreened_plasma_energy_over_polarisations_eV": 2.56, "polarisation_of_plasmon_and_onset": "none, as they are those of the mean ε", "lowest_plasmon_eV": 14.76, "interband_onset_eV": null, "reflectance_percent": {"450 nm": 43, "550 nm": 44, "633 nm": 47, "650 nm": 48}, "permittivity_at_633_nm": {"ε1": 4.1, "ε2": 17}, "dip_in_reflectance": {"wavelength_nm": 510, "reflectance_percent": 41}, "interband_ε2": {"0.5 eV": 1.8, "0.75 eV": 4.0, "1 eV": 42, "1.25 eV": 45, "1.5 eV": 28, "2 eV": 16, "3 eV": 19, "5 eV": 11}, "colour_CIELAB": {"L*": 72, "a*": 4, "b*": 1, "C*": 4}, "sunlight_absorbed_by_an_opaque_piece_percent": 48, "daylight_through_a_10_nm_film_percent": 29, "width_of_hyperbolic_range_eV": 0.0, "absorption_of_a_small_sphere_in_water_um2_per_um3": {"400 to 700 nm": 11, "700 to 1350 nm": 4.2}, "mean_interband_ε2_from_800_to_2500_nm": 27}, "ground_state": {"method": "r²SCAN", "program": "dft", "energy_above_hull_meV_per_atom": 39, "magnetic_order": "none"}, "notes_on_the_results": {"notes": ["The mean ε₁ first rises through zero at 0.46 eV, but with an ε₂ of 9.4 that is too damped to count as a plasmon. The lowest zero that is sharp, or has little loss, is the plasmon at 14.76 eV.", "Up to 8 eV, the mean ε₂ of the transitions between bands has local peaks of 47 at 1.2 eV, 19 at 3.0 eV and 18 at 4.3 eV. It is already over 1 at 0.3 eV, the lowest energy that is looked at, so no onset is given. A clear window, in which it stays under 1 just above the plasmon, is looked for only where the plasmon lies under 5 eV.", "The absorption of a small sphere of it in water has no strong, clear peak between 0.5 and 5 eV, but rises to 49 μm² per μm³ by 5 eV. The sphere's plasmon needs ε₁ near −3.5 and a small ε₂.", "From 1.37 eV to 1.44 eV, ε₁ is negative for one polarisation and positive for another, and that is the widest of several such stretches. But to count as hyperbolic it has to be larger in size than ε₂ in both, and no such range is 0.05 eV wide. Within that stretch it comes nearest at 1.42 eV, where ε is 1.1 + 35i across c and −0.74 + 32i along c."]}, "run_times": {"this_property": ["r²SCAN single point with independent-particle optics (8 atoms, 490 k-points, 245-point k-mesh for the optics, 120 bands, k·p interpolation between the k-points): 68 s on 4 vCPUs (AMD EPYC)."]}}